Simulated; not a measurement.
{"formula": "CsNaCd3O4", "space_group": "Cm", "property": "spin–orbit splittings at the band edges", "method": {"name": "r²SCAN with spin–orbit coupling", "program": "dft", "known_error": "In our tests on 11 semiconductors with no atom heavier than tellurium, r²SCAN's split-off energies were typically 5% under the measured ones (in Carrier and Wei, arXiv:cond-mat/0403409), while its gaps are usually too narrow, and its spin splittings have had only one test against measurement (Sakano et al., arXiv:1205.3005)."}, "notes": ["The bands, and so the gap, were made self-consistent with spin–orbit coupling, with no atom moved.", "The remaining notes are on the crystal's structure and ground state.", "The gap of an oxide of Zn, Cd, In or tetravalent Sn in r²SCAN is often half the real one."], "caution": "Some of these results are doubtful; see the notes after them.", "values": {"r²SCAN_gap_without_the_coupling_eV": 1.08, "r²SCAN_gap_with_the_coupling_eV": 1.08, "valence_top_at": "Γ", "conduction_bottom_at": "Γ", "valence_spin_splitting_meV": 0, "valence_spin_splitting_coefficient_α_eV_Å": 0.07, "conduction_spin_splitting_meV": 0, "conduction_spin_splitting_coefficient_α_eV_Å": "under 0.05"}, "structure": {"cell": {"a": 12.934, "b": 3.775, "c": 9.11, "beta": 134.94}, "sites": [["Cs", "2a", 0, 0, 0], ["Na", "2a", 0.1862, 0, 0.5578], ["Cd", "2a", 0.3841, 0, 0.2062], ["Cd", "2a", 0.6374, 0, 0.8158], ["Cd", "2a", 0.8128, 0, 0.4498], ["O", "2a", 0.2394, 0, 0.8551], ["O", "2a", 0.4057, 0, 0.6276], ["O", "2a", 0.607, 0, 0.3688], ["O", "2a", 0.7773, 0, 0.1756]], "relaxed_in": "r²SCAN", "starting_structure": "a calculated one, made by putting other elements into a structure from the Materials Project or the Crystallography Open Database and relaxing it with the learned potential PET-OMat"}, "ground_state": {"method": "r²SCAN", "program": "dft", "energy_above_hull_meV_per_atom": 7, "magnetic_order": "none"}, "notes_on_the_results": {"notes": ["r²SCAN's gap with the coupling, 1.08 eV, is well under HSE06's with spin–orbit coupling, 1.97, which can make the spin splittings many times too large.", "Without the coupling, the valence edge at Γ has three levels within 237 meV. With it, the second pair of levels there lies 107 meV lower than the first, and the third 240 meV lower. The closest fit to one threefold level has a split-off energy of 35 meV. That doesn't count as a value, since unrelated levels can fit so small an energy by chance.", "Without the coupling, the conduction edge isn't a threefold level that lies clear of the other bands, so it gets no split-off energy.", "Spins at the valence edge: the band's two branches lie within 1 meV of each other. Near Γ they part by 2αk, with a linear coefficient α of 0.07 eV Å along [0 1 0], under 0.05 roughly along [1 0 0], and next to nothing at right angles to both. The spins keep mostly to one axis, along [3 0 −2]. Their component along it makes up 91% of their squared length, with each direction of k weighted by its splitting squared. Rashba's pattern makes up 77% of the spins' squared length, with the same weights.", "Spins at the conduction edge: the band's two branches lie within 1 meV of each other. Near Γ they have no splitting that is linear in k, or one with a coefficient under 0.05 eV Å. The fit gives about 0.028, which is too small to be resolved here."]}, "run_times": {"this_property": ["r²SCAN+SOC single point with band energies (9 atoms, 72 k-points, with a search for the band edges over many further k-points): 41 s on 16 vCPUs (Intel Xeon)."]}}